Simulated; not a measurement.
{"formula": "Zr2Te3", "space_group": "C2/m", "property": "electric field gradients and quadrupole couplings", "method": {"name": "r²SCAN+rVV10", "program": "dft", "known_error": "In our tests on 74 crystals, 83 quadrupole couplings of various elements lay typically 10% from the measured ones, and within 25% four times in five, though small ones can be far off."}, "notes": ["The gradients are for atoms at rest. Vzz is the tensor's principal value of largest size. A coupling is the size of eQVzz/h, for the isotope's tabulated quadrupole moment Q (Stone, IAEA, INDC(NDS)-0833, 2021). A site's number counts its element's sites in the structure's order.", "Spin–orbit coupling is left out, which can move the gradients at and beside Te. In our tests it moved some heavy elements' by next to nothing, and Bi's in Bi₂Se₃ by over half."], "caution": "Some of these results are doubtful; see the notes after them.", "structure": {"cell": {"a": 15.086, "b": 4.038, "c": 10.991, "beta": 122.64}, "sites": [["Zr", "4i", 0.146, 0, 0.3549], ["Zr", "4i", 0.2484, 0, 0.1443], ["Te", "4i", 0.1011, 0, 0.8301], ["Te", "4i", 0.3679, 0, 0.464], ["Te", "4i", 0.3841, 0, 0.8495]], "relaxed_in": "r²SCAN+rVV10", "starting_structure": "a calculated one from the Alexandria database"}, "values": {"sites": {"Zr1": {"Vzz_1e21_V_per_m2": -6.3, "asymmetry": 0.42, "Vzz_axis": "at 50° to its shortest bond (to Te)", "isotope": "91Zr", "quadrupole_coupling_size_MHz": 26.8, "highest_NQR_line_MHz": 7.78}, "Zr2": {"Vzz_1e21_V_per_m2": -3.91, "asymmetry": 0.84, "Vzz_axis": "at 47° to its shortest bond (to Te)", "isotope": "91Zr", "quadrupole_coupling_size_MHz": 16.7, "highest_NQR_line_MHz": 4.52}, "Te1": {"Vzz_1e21_V_per_m2": 6.97, "asymmetry": 0.28}, "Te2": {"Vzz_1e21_V_per_m2": 4.64, "asymmetry": 0.9}, "Te3": {"Vzz_1e21_V_per_m2": 3.69, "asymmetry": 0.04}}}, "ground_state": {"method": "r²SCAN+rVV10", "program": "dft", "energy_above_hull_meV_per_atom": 33, "magnetic_order": "none"}, "notes_on_the_results": {"notes": ["At Te1, Te2 and Te3, a coarser mesh of k-points may change the gradient by up to a quarter, or by 0.04 × 10²¹ V/m² where it is small.", "Where the asymmetry is near 1, Vzz's sign and axis say little.", "The remaining notes are on the crystal's structure and ground state.", "Another structure of this formula, one from the Materials Project in space group R-3, lies 31 meV per atom below the crystal."]}, "run_times": {"this_property": ["r²SCAN+rVV10 single point with electric field gradients, 2 runs (10 atoms): 28 s (735 k-points) and 44 s (1,440 k-points) on 16 vCPUs (AMD EPYC)."]}}